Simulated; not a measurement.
{"material": "amorphous Sr₀.₇Ti₀.₃O₁.₃ on 3C-SiC", "family": "amorphous insulators on silicon, germanium and other cubic channels", "design": {"channel": "3C-SiC", "host": "Sr", "guest": "Ti", "share": 0.3, "nitrogen": 0}, "what": "one cell of amorphous Sr₀.₇Ti₀.₃O₁.₃", "formula": "Sr31Ti13O57", "method": "Quenched from the melt with the learned potential PET-MAD, which also gave the vibrations, and relaxed with its cell in r²SCAN (our DFT code). The gap with vibrations is from one snapshot, so its difference from the gap at rest is noisy. A gap is at Γ. It passes over one filled level for every 20 anions, and up to as many empty ones that are spread over fewer than ten atoms. The optical permittivity is from r²SCAN in VASP.", "check_against_measurements": {"summary": "This method failed its check, against internal photoemission from one group on 12 channels and photoemission from seven groups on silicon. Between channels, a change in the insulator's conduction edge over the channel's valence edge was 0.68 eV off (root mean square), where 0.5 was allowed and predicting no change gives 0.70. A change of insulator was 0.69 eV off for electrons, against 0.64, and 0.87 for holes, against 0.92. Without silica, both were about twice as far off as predicting no change. Against internal photoemission, the conduction edges of insulators other than silica lay 0.5 eV too low on silicon, on average, and 0.5 eV too high on germanium. Barriers for holes were 0.7 eV too high on average, and Al₂O₃'s and HfO₂'s on silicon 0.9 to 2.3 eV too high. Nine of the alloy channels weren't compared, SiGe among them. The channel's gap, which the barrier for electrons subtracts, is unchecked, as are the density, the permittivity and the bonds.", "properties": {}}, "caveats": ["By our own rule, a cell is partly crystallised if its cations' strongest Bragg peak is over half a perfect crystal's. Glassy ones have 0.15 to 0.4 of it, and some lie between.", "The hybrid's gaps of these glasses can miss those of real films by about 2 eV either way. Silica's is 9.9 eV against a measured 8.9 (Afanas'ev and Stesmans, 2000)."], "quench_ps": 13.8, "partly_crystallised": false, "density_g_cm3": 3.93, "optical_permittivity_zz": 3.177, "gap_ev": {"r2scan": 3.66, "hse06": 4.618, "dielectric_dependent_pbe0": 5.909, "dielectric_dependent_pbe0_with_vibrations": 5.681}, "cations": {"Sr": {"anions_around": 5.871, "median_bond_angstrom": 2.537}, "Ti": {"anions_around": 4.154, "median_bond_angstrom": 1.823}}, "largest_force_left_ev_angstrom": 0.043, "structure_from_learned_potential": {"lattice_angstrom": [[12.152, 0.0, 0.0], [0.0, 12.152, 0.0], [0.0, 0.0, 12.152]], "sites_fractional": [["Sr", 0.5027, 0.2496, 0.7687], ["Sr", 0.791, 0.6276, 0.3893], ["Sr", 0.8074, 0.3115, 0.2462], ["O", 0.168, 0.6911, 0.8074], ["Sr", 0.151, 0.1582, 0.4336], ["O", 0.5951, 0.4202, 0.7455], ["O", 0.813, 0.2533, 0.61], ["Sr", 0.0419, 0.5457, 0.8619], ["O", 0.5183, 0.9269, 0.3541], ["Ti", 0.4106, 0.1846, 0.5293], ["O", 0.7256, 0.9932, 0.7736], ["Sr", 0.1099, 0.2788, 0.1276], ["Ti", 0.2149, 0.3313, 0.8847], ["O", 0.1948, 0.5821, 0.4119], ["O", 0.9429, 0.8548, 0.8683], ["Sr", 0.0748, 0.7559, 0.3402], ["O", 0.1571, 0.9584, 0.3585], ["Sr", 0.2558, 0.3773, 0.6269], ["Sr", 0.6959, 0.7893, 0.7224], ["Sr", 0.1474, 0.7546, 0.0191], ["Ti", 0.2934, 0.6131, 0.2994], ["Ti", 0.5005, 0.5413, 0.7372], ["O", 0.5135, 0.6426, 0.0798], ["O", 0.8297, 0.011, 0.9725], ["O", 0.1681, 0.0893, 0.15], ["O", 0.4139, 0.3295, 0.4962], ["O", 0.1814, 0.1975, 0.945], ["Ti", 0.6543, 0.8823, 0.3953], ["Sr", 0.3523, 0.7865, 0.8085], ["O", 0.3167, 0.9149, 0.1599], ["Ti", 0.811, 0.1472, 0.0352], ["Sr", 0.2187, 0.6619, 0.6018], ["Sr", 0.3692, 0.315, 0.2978], ["O", 0.8147, 0.2611, 0.945], ["Ti", 0.5814, 0.7178, 0.9646], ["O", 0.3785, 0.5039, 0.2372], ["Sr", 0.341, 0.9121, 0.449], ["Sr", 0.4836, 0.799, 0.2021], ["O", 0.5367, 0.8274, 0.8634], ["Sr", 0.8365, 0.7844, 0.0239], ["O", 0.3763, 0.7213, 0.3634], ["O", 0.1189, 0.3743, 0.7798], ["Sr", 0.115, 0.8797, 0.7351], ["O", 0.35, 0.3599, 0.8241], ["O", 0.8889, 0.8318, 0.4059], ["O", 0.6384, 0.8277, 0.0576], ["O", 0.711, 0.666, 0.9135], ["Sr", 0.5181, 0.6686, 0.4968], ["Sr", 0.056, 0.0306, 0.9821], ["O", 0.9696, 0.6283, 0.036], ["O", 0.5057, 0.1503, 0.9381], ["O", 0.5991, 0.6298, 0.6724], ["Ti", 0.9142, 0.8038, 0.5513], ["Ti", 0.924, 0.5435, 0.1537], ["Sr", 0.9133, 0.0089, 0.2978], ["O", 0.4341, 0.1923, 0.1465], ["O", 0.1779, 0.3028, 0.3114], ["Sr", 0.728, 0.0604, 0.5824], ["Sr", 0.9386, 0.2786, 0.7757], ["O", 0.9761, 0.0775, 0.7993], ["O", 0.0577, 0.8856, 0.1523], ["O", 0.916, 0.1573, 0.1386], ["O", 0.1942, 0.428, 0.9955], ["O", 0.8903, 0.917, 0.6516], ["O", 0.5514, 0.162, 0.5835], ["O", 0.5544, 0.3767, 0.0351], ["O", 0.8539, 0.4015, 0.4283], ["Sr", 0.5849, 0.5068, 0.2279], ["O", 0.386, 0.5487, 0.6396], ["Sr", 0.7292, 0.4581, 0.9389], ["Sr", 0.6202, 0.3489, 0.4864], ["O", 0.9555, 0.6115, 0.2816], ["Sr", 0.5603, 0.1095, 0.2934], ["O", 0.3706, 0.1189, 0.4017], ["Sr", 0.7657, 0.5052, 0.6517], ["O", 0.2962, 0.1807, 0.6211], ["O", 0.777, 0.5094, 0.1524], ["O", 0.934, 0.1726, 0.4037], ["Sr", 0.6223, 0.9856, 0.9401], ["O", 0.9784, 0.4097, 0.1824], ["O", 0.6094, 0.3045, 0.2972], ["Sr", 0.0597, 0.4461, 0.3683], ["O", 0.6449, 0.8613, 0.5414], ["O", 0.833, 0.6838, 0.5868], ["O", 0.8721, 0.4648, 0.8021], ["O", 0.0575, 0.7711, 0.5534], ["Ti", 0.1829, 0.9573, 0.2089], ["O", 0.2137, 0.6788, 0.1953], ["O", 0.727, 0.0151, 0.3682], ["Sr", 0.3877, 0.4998, 0.0149], ["O", 0.0509, 0.3185, 0.5445], ["O", 0.6523, 0.7511, 0.3224], ["Sr", 0.3236, 0.066, 0.013], ["O", 0.6268, 0.5291, 0.4281], ["O", 0.672, 0.1497, 0.1056], ["O", 0.4661, 0.6111, 0.8663], ["Ti", 0.5446, 0.2313, 0.0593], ["O", 0.2143, 0.9197, 0.9137], ["Ti", 0.9122, 0.2835, 0.5015], ["Ti", 0.8748, 0.9729, 0.8041], ["O", 0.2985, 0.8348, 0.6259]]}, "structure_after_r2scan": {"lattice_angstrom": [[11.943, -0.072, 0.282], [-0.072, 12.375, 0.096], [0.282, 0.096, 12.158]], "sites_fractional": [["Sr", 0.5275, 0.254, 0.7661], ["Sr", 0.7889, 0.6452, 0.3919], ["Sr", 0.8003, 0.3199, 0.2284], ["O", 0.1667, 0.6925, 0.8068], ["Sr", 0.1448, 0.1518, 0.4505], ["O", 0.5998, 0.4322, 0.757], ["O", 0.7953, 0.2646, 0.6194], ["Sr", 0.0498, 0.5412, 0.8697], ["O", 0.5122, 0.9282, 0.3492], ["Ti", 0.4064, 0.1806, 0.5325], ["O", 0.7252, 0.996, 0.7702], ["Sr", 0.113, 0.2732, 0.1293], ["Ti", 0.2221, 0.3274, 0.8808], ["O", 0.1894, 0.5749, 0.4138], ["O", 0.9462, 0.8685, 0.8699], ["Sr", 0.0782, 0.7524, 0.3346], ["O", 0.1539, 0.961, 0.3559], ["Sr", 0.2571, 0.3753, 0.6238], ["Sr", 0.6947, 0.7952, 0.7184], ["Sr", 0.1552, 0.7582, 0.0214], ["Ti", 0.2941, 0.6081, 0.3023], ["Ti", 0.4968, 0.5434, 0.7437], ["O", 0.5165, 0.6436, 0.0845], ["O", 0.8284, 0.0225, 0.9669], ["O", 0.1627, 0.0848, 0.1395], ["O", 0.4149, 0.3233, 0.4976], ["O", 0.1834, 0.1954, 0.9405], ["Ti", 0.6475, 0.8859, 0.3924], ["Sr", 0.3564, 0.785, 0.8033], ["O", 0.3156, 0.9134, 0.1523], ["Ti", 0.8102, 0.1503, 0.0386], ["Sr", 0.217, 0.6573, 0.6025], ["Sr", 0.3686, 0.3096, 0.3009], ["O", 0.8168, 0.2691, 0.9559], ["Ti", 0.5822, 0.7211, 0.965], ["O", 0.3792, 0.498, 0.2452], ["Sr", 0.334, 0.9119, 0.4472], ["Sr", 0.4823, 0.8007, 0.2016], ["O", 0.5373, 0.8287, 0.8659], ["Sr", 0.8392, 0.7825, 0.0206], ["O", 0.3741, 0.7164, 0.3647], ["O", 0.1227, 0.3752, 0.7833], ["Sr", 0.1171, 0.873, 0.7352], ["O", 0.3566, 0.3467, 0.806], ["O", 0.8952, 0.8331, 0.4059], ["O", 0.6405, 0.8281, 0.0543], ["O", 0.7139, 0.6713, 0.9087], ["Sr", 0.5127, 0.6696, 0.5028], ["Sr", 0.0564, 0.0311, 0.9726], ["O", 0.9783, 0.635, 0.0383], ["O", 0.5104, 0.1542, 0.9355], ["O", 0.5953, 0.6356, 0.6758], ["Ti", 0.9215, 0.807, 0.5501], ["Ti", 0.9289, 0.5465, 0.1543], ["Sr", 0.919, 0.0107, 0.3026], ["O", 0.4266, 0.1909, 0.145], ["O", 0.1703, 0.2913, 0.3161], ["Sr", 0.7333, 0.0601, 0.5753], ["Sr", 0.9387, 0.2855, 0.7736], ["O", 0.9767, 0.0855, 0.7882], ["O", 0.059, 0.8803, 0.1559], ["O", 0.9111, 0.1581, 0.1446], ["O", 0.2047, 0.4196, 0.9943], ["O", 0.8939, 0.9144, 0.6517], ["O", 0.548, 0.1578, 0.5854], ["O", 0.5517, 0.3768, 0.0372], ["O", 0.8499, 0.3707, 0.4108], ["Sr", 0.5857, 0.5122, 0.2346], ["O", 0.3857, 0.5476, 0.6434], ["Sr", 0.7274, 0.4655, 0.9418], ["Sr", 0.6238, 0.3502, 0.4818], ["O", 0.9554, 0.6074, 0.2848], ["Sr", 0.5594, 0.1116, 0.2924], ["O", 0.3739, 0.1185, 0.4041], ["Sr", 0.7676, 0.5122, 0.6587], ["O", 0.2767, 0.1747, 0.6117], ["O", 0.7794, 0.5133, 0.148], ["O", 0.9267, 0.1389, 0.4501], ["Sr", 0.6216, 0.9876, 0.9406], ["O", 0.984, 0.4141, 0.1735], ["O", 0.6026, 0.309, 0.2944], ["Sr", 0.0547, 0.4387, 0.3668], ["O", 0.6381, 0.8617, 0.5388], ["O", 0.8365, 0.6882, 0.5865], ["O", 0.8769, 0.4698, 0.8044], ["O", 0.0668, 0.775, 0.5478], ["Ti", 0.1811, 0.9588, 0.2055], ["O", 0.2226, 0.6697, 0.1919], ["O", 0.7247, 0.0147, 0.3635], ["Sr", 0.3867, 0.5033, 0.0302], ["O", 0.0379, 0.3202, 0.5484], ["O", 0.6521, 0.7585, 0.3188], ["Sr", 0.3247, 0.0656, 0.0024], ["O", 0.6303, 0.5329, 0.431], ["O", 0.6654, 0.1488, 0.1062], ["O", 0.4591, 0.613, 0.8719], ["Ti", 0.5416, 0.2325, 0.0574], ["O", 0.2173, 0.9196, 0.9071], ["Ti", 0.9024, 0.272, 0.5079], ["Ti", 0.8759, 0.9804, 0.8005], ["O", 0.3073, 0.8245, 0.6213]]}, "run_times": ["r²SCAN and HSE06 on the channel's crystal in our DFT code (8 atoms): 9 s on 16 vCPUs (AMD EPYC).", "melt, quench and vibrations of the glass with PET-MAD, 6 runs (101 atoms): 1,499 to 1,997 s each on 4 vCPUs (AMD EPYC).", "r²SCAN relaxation of the glass in our DFT code, 6 runs (101 atoms): 167 to 757 s each on 16 vCPUs (AMD EPYC, Intel Xeon).", "levels of the glass in our DFT code, once with HSE06 and twice with dielectric-dependent PBE0, 6 runs (101 atoms): 287 to 1,269 s each on 16 vCPUs (AMD EPYC, Intel Xeon).", "melt and quench of the insulator on the channel with PET-MAD, 10 runs (233 atoms): 551 to 1,121 s each on 16 vCPUs (AMD EPYC, Intel Xeon).", "r²SCAN relaxation of the stack in our DFT code, 10 runs (233 atoms): 143 to 611 s each on 16 vCPUs (AMD EPYC, Intel Xeon)."]}